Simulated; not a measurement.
{"formula": "Li3TlMg4F12", "space_group": "Im-3", "property": "electric field gradients and quadrupole couplings", "method": {"name": "r²SCAN", "program": "dft", "known_error": "In our tests on 74 crystals, 83 quadrupole couplings of various elements lay typically 10% from the measured ones, and within 25% four times in five, though small ones can be far off."}, "notes": ["The gradients are for atoms at rest. Vzz is the tensor's principal value of largest size. A coupling is the size of eQVzz/h, for the isotope's tabulated quadrupole moment Q (Stone, IAEA, INDC(NDS)-0833, 2021).", "Spin–orbit coupling is left out, which can move the gradients at and beside Tl. In our tests it moved some heavy elements' by next to nothing, and Bi's in Bi₂Se₃ by over half.", "The remaining notes are on the crystal's structure and ground state.", "Without spin–orbit coupling, the gap in r²SCAN of a halide of Tl or Pb is typically about 10% too narrow.", "With spin–orbit coupling a gap in r²SCAN is usually too narrow, so it needn't be nearer the real one than the gap without."], "structure": {"cell": {"a": 7.569}, "sites": [["Li", "6b", 0, 0.5, 0.5], ["Tl", "2a", 0, 0, 0], ["Mg", "8c", 0.25, 0.25, 0.25], ["F", "24g", 0, 0.1872, 0.3132]], "relaxed_in": "r²SCAN", "starting_structure": "a calculated one from the Alexandria database"}, "values": {"sites": {"Li": {"Vzz_1e21_V_per_m2": 0.28, "asymmetry": 0.13, "isotope": "7Li", "quadrupole_coupling_size_MHz": 0.271, "highest_NQR_line_MHz": 0.136}, "Tl": {"Vzz_1e21_V_per_m2": 0.0}, "Mg": {"Vzz_1e21_V_per_m2": 0.56, "asymmetry": 0.0, "Vzz_axis": "along ⟨111⟩", "isotope": "25Mg", "quadrupole_coupling_size_MHz": 2.71, "highest_NQR_line_MHz": 0.812}, "F": {"Vzz_1e21_V_per_m2": 3.7, "asymmetry": 0.59}}}, "ground_state": {"method": "r²SCAN", "program": "dft", "energy_above_hull_meV_per_atom": 55, "magnetic_order": "none"}, "notes_on_the_results": {"notes": ["Among the atoms of Mg, Vzz lies along 4 different directions."]}, "run_times": {"this_property": ["r²SCAN single point with electric field gradients (20 atoms, 6×6×6 k-mesh): 11 s on 4 vCPUs (Intel Xeon)."]}}